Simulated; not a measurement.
{"formula": "PrCu3Fe4O12", "space_group": "Im-3", "property": "band gap", "method": {"name": "HSE06, without phonons or spin–orbit coupling", "program": "our DFT code", "known_error": "In our tests on 44 magnetic insulators of 3d metals, HSE06 missed the measured gap, mostly an edge of absorption, by 0.7 eV on average, and was usually too wide."}, "notes": ["Whether the gap is direct is judged in the zone of the magnetic cell, which is twice as large as the crystal's primitive cell and folds its bands.", "Real 4f levels can lie within the gap, and absorb light below it.", "The remaining notes are on the crystal's structure and ground state.", "The measured crystal that matches it was made under high pressure, and may be only metastable at normal pressure.", "Pr is calculated as trivalent, with its 4f electrons held in the core, so their moment and levels are left out. Its PAW file is pslibrary's, regenerated with an added f projector that was set by agreement with VASP.", "Pr's filled 4f level can really lie above the anions' bands, and narrow the gap greatly. Pr₂O₃'s measured optical gap is 3.9 eV (quoted by Boust et al., arXiv:2110.00400), while in our test HSE06 gave 5.3 with Pr's 4f shell frozen.", "r²SCAN+U can choose the wrong magnetic order, or give one to a crystal that really has none."], "structure": {"cell": {"a": 7.412}, "sites": [["Pr", "2a", 0, 0, 0], ["Cu", "6b", 0, 0.5, 0.5], ["Fe", "8c", 0.25, 0.25, 0.25], ["O", "24g", 0, 0.1667, 0.312]], "relaxed_in": "r²SCAN+U (U = 2.5 eV on Fe)", "starting_structure": "a measured one from the Crystallography Open Database"}, "values": {"band_gap_eV": 2.12, "gap_type": "direct", "least_direct_gap_eV": 2.12, "sizes_of_the_largest_moments_within_atomic_spheres_μB": {"Fe": 3.98}}, "ground_state": {"method": "r²SCAN+U", "program": "our DFT code", "energy_above_hull_meV_per_atom": 0, "band_gap_eV": 1.03, "magnetic_order_without_4f_moments": "antiferromagnetic"}, "run_times": {"this_property": ["Our DFT code, HSE06 single point with band energies (40 atoms, 3×3×3 k-mesh, bands at 4 k-points, spin-polarised): 7.7 min on 32 vCPUs (AMD EPYC)."]}}